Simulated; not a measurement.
{"formula": "IrBrCl6", "space_group": "C2/c", "property": "effective masses", "method": {"name": "r²SCAN+rVV10 without spin–orbit coupling or phonons, as the bare bands' conductivity masses, averaged over each edge's carriers at 300 K", "program": "The DFT code and BoltzTraP2 26.3.1"}, "notes": ["A carrier's mass is the harmonic mean over directions.", "The distance to the next band is the least at one k-point, among the states within 0.1 eV of the edge.", "Spin–orbit coupling on its heavy atoms can change the masses markedly.", "The moments are held in their order, which a real crystal may have lost at 300 K. Another order, even of nearly the same energy, can halve or double a heavy mass.", "Values are capped at 50 mₑ. A heavier mass is only rough, and the interpolation's noise can make it far too light.", "The remaining notes are on the crystal's structure and ground state.", "Without a U, the gap in r²SCAN+rVV10 of a compound with moments on an open d shell can be several times too narrow.", "The magnetic orders were compared without spin–orbit coupling, which is strong on Ir, and can change which is lowest.", "r²SCAN+rVV10 can choose the wrong magnetic order, or give one to a crystal that really has none."], "caution": "Some of these results are doubtful; see the notes after them.", "structure": {"cell": {"a": 10.433, "b": 6.563, "c": 12.707, "beta": 110.27}, "sites": [["Ir", "4c", 0.25, 0.25, 0], ["Br", "4e", 0, 0.4576, 0.25], ["Cl", "8f", 0.0292, 0.2503, -0.0065], ["Cl", "8f", 0.187, 0.0678, 0.8355], ["Cl", "8f", 0.2145, 0.5549, 0.9007]], "relaxed_in": "r²SCAN+rVV10", "starting_structure": "a calculated one from the Alexandria database"}, "values": {"electron_mass_mₑ": 20, "electron_masses_by_direction_mₑ": {"along a": 11, "along b": 19, "normal to the ab plane": "over 50"}, "electron_density_of_states_mass_mₑ": 19, "effective_density_of_conduction_states_at_300_K_per_cm3": 2e+21, "distance_to_the_next_conduction_band_of_its_spin_eV": 0.0, "hole_mass_mₑ": 3.9, "hole_masses_by_direction_mₑ": {"along b": 2.0, "at 8° from the normal to the bc plane": 4.7, "at 8° from c": 16}, "hole_density_of_states_mass_mₑ": 5.9, "effective_density_of_valence_states_at_300_K_per_cm3": 3.6e+20, "distance_to_the_next_valence_band_of_its_spin_eV": 0.0}, "ground_state": {"method": "r²SCAN+rVV10", "program": "dft", "energy_above_hull_meV_per_atom": 26, "magnetic_order": "antiferromagnetic"}, "notes_on_the_results": {"notes": ["Electrons: 10.8 mₑ along a, 18.8 along b and 240 normal to the ab plane, with a harmonic mean of 20.0. Their density-of-states mass, with all bands and valleys, is 18.8 mₑ. Two bands of one spin meet at the edge, to within 5 meV.", "The gap of these bands, 0.18 eV, is well under HSE06's, 0.88, so their edges may be other states than the real ones, or have other shapes.", "The magnetic cell is twice as large as the crystal's primitive cell. That folds the bands, so the next band can be the same one, brought from another wavevector.", "The remaining notes are on the crystal's structure and ground state.", "The crystal's relaxation moved far from the starting structure.", "The ground state's band edges weren't searched for again with spin–orbit coupling, so its gap with that may be too wide."], "on_the_method": {"known_error": "We have no test on magnets or on bands as narrow as its electrons' and holes', whose masses depend strongly on the functional, and whose real carriers often hop as small polarons."}}, "run_times": {"this_property": ["r²SCAN+rVV10 single point with band energies, 8 runs (32 atoms, 120 k-points, spin-polarised): from 40 s (bands at 2 k-points) to 4.9 min (bands at 160 k-points) on 16 vCPUs (Intel Xeon), summing to 23 min.", "BoltzTraP2, band interpolation and Boltzmann transport (32 atoms, 24 bands, 414 irreducible k-points): 8 s on 4 vCPUs (Intel Xeon).", "Together these used 6.3 vCPU-hours."]}}